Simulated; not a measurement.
{"formula": "Mg2Ag8Al", "space_group": "Immm", "property": "optical response and colour of a metal", "method": {"name": "r²SCAN", "program": "dft", "known_error": "In our tests on 21 metals, its reflectance near 633 nm missed the measured one by 4 percentage points in the median, but by 19 to 28 in copper, TiN and AuAl₂, and in an earlier test by 38 in VN."}, "notes": ["The spectrum is that of independent particles, without local fields or spin–orbit coupling. The free electrons' damping isn't calculated, but taken as 0.1 eV. The transitions between bands are smeared by 0.1 eV, and their lifetimes, which would smooth peaks and dips, are left out.", "A reflectance is a flat surface's at normal incidence, and the colour is that of its mirror reflection in daylight. They and ε are means over polarisations. The film is free-standing and has that mean ε, and the sunlight is AM1.5G. The sphere is far smaller than the wavelength, and a value for a range is a mean over photon energy.", "r²SCAN puts the filled d bands of Ag too high, so any transitions from them begin too low, in a true metal by some tenths of an eV.", "The lowest plasmon is taken as the first energy at which ε₁ rises through zero with an ε₂ under 2, or under 5 if that zero is sharp. The strongest peak of energy loss can lie far higher."], "values": {"unscreened_plasma_energy_of_free_electrons_eV": 6.25, "least_unscreened_plasma_energy_over_polarisations_eV": 4.78, "polarisation_of_plasmon_and_onset": "along a", "lowest_plasmon_eV": 7.41, "interband_onset_eV": null, "reflectance_percent": {"450 nm": 63, "550 nm": 82, "633 nm": 87, "650 nm": 88}, "permittivity_at_633_nm": {"ε1": -20, "ε2": 6.7}, "interband_ε2": {"0.5 eV": 81, "0.75 eV": 107, "1 eV": 59, "1.25 eV": 28, "1.5 eV": 14, "2 eV": 5.8, "3 eV": 5.9, "5 eV": 3.6}, "plasmonic_quality_−ε1/ε2_at_633_nm": 3.0, "colour_CIELAB": {"L*": 93, "a*": -2, "b*": 13, "C*": 14}, "sunlight_absorbed_by_an_opaque_piece_percent": 18, "daylight_through_a_10_nm_film_percent": 41, "width_of_hyperbolic_range_eV": 0.0, "absorption_of_a_small_sphere_in_water_um2_per_um3": {"400 to 700 nm": 23, "700 to 1350 nm": 1.5}, "mean_interband_ε2_from_800_to_2500_nm": 60}, "structure": {"cell": {"a": 4.558, "b": 6.469, "c": 13.21}, "sites": [["Mg", "4i", 0, 0, 0.196], ["Ag", "4g", 0, 0.2272, 0], ["Ag", "4j", 0.5, 0, 0.3288], ["Ag", "8l", 0, 0.2827, 0.3636], ["Al", "2c", 0.5, 0.5, 0]], "relaxed_in": "r²SCAN", "starting_structure": "a calculated one from the Alexandria database"}, "ground_state": {"method": "r²SCAN", "program": "dft", "energy_above_hull_meV_per_atom": 62, "magnetic_order": "none"}, "notes_on_the_results": {"notes": ["The free electrons' plasma energy is 6.25 eV (6.9 along a, 6.8 along b and 4.8 along c). The plasmon is given for light polarised along a, where the crystal conducts best. With the transitions between bands, the lowest plasmon lies at 7.41 eV, where that polarisation's ε₁ rises through zero and ε₂, with the free electrons' part, is 1.6. By axis, the lowest plasmons are: 7.41 eV along a, 7.28 eV along b and 7.37 eV (a zero at 0.45 eV is too damped) along c.", "Up to 8 eV, the mean ε₂ of the transitions between bands has local peaks of 106 at 0.7 eV and 6.2 at 2.9 eV. For light polarised along a, the ε₂ of the transitions between bands is already over 1 at 0.3 eV, the lowest energy that is looked at, so no onset is given. A clear window, in which it stays under 1 just above the plasmon, is looked for only where the plasmon lies under 5 eV.", "At 633 nm, depending on the polarisation, it reflects 87% along a, 91% along b and 84% along c, a contrast of 6 points by the unrounded values.", "The absorption of a small sphere of it in water has no strong, clear peak between 0.5 and 5 eV, but rises to 119 μm² per μm³ by 5 eV. The sphere's plasmon needs ε₁ near −3.5 and a small ε₂.", "From 0.45 eV to 0.77 eV, ε₁ is negative for one polarisation and positive for another, and that is the widest of several such stretches. But to count as hyperbolic it has to be larger in size than ε₂ in both, and no such range is 0.05 eV wide. Within that stretch it comes nearest at 0.56 eV, where ε is −139 + 96i along a, −100 + 128i along b and 45 + 116i along c."]}, "run_times": {"this_property": ["r²SCAN single point with independent-particle optics (11 atoms, 320 k-points, 160-point k-mesh for the optics, 148 bands, k·p interpolation between the k-points): 2.3 min on 4 vCPUs (Intel Xeon)."]}}